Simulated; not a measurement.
{"formula": "AuGa5", "space_group": "C2/m", "property": "relaxed structure and formation energy", "method": {"name": "r²SCAN", "program": "our DFT code", "known_error": "On alloys and other crystals with few anions or none in our tests, it missed measured formation enthalpies by 0.05 eV per atom and volumes by 1.5% on average. Its competing phases and elements may have used any of our builds. Put on one zero, their energies agreed within 0.13 meV per atom in nine of ten, but about one magnetic run in fifty ended in another state."}, "notes": ["The values with spin–orbit coupling rest on a further run, with no atom moved. All the others leave it out. In our tests on six compounds, our DFT code and VASP differed by 0.01 eV per atom on average in the coupling's effect on the formation energy.", "The hull is built from a list of measured and predicted phases of these elements, in the same method. Most of those were relaxed by a learned potential and then loosely by DFT, which in a few left the potential's cell as it was.", "In our tests the cohesive energies of 22 transition metals missed by 0.4 eV per atom on average, and a compound carries its elements' errors in proportion.", "The states at the Fermi level are averaged over about 0.1 eV.", "A label such as Ga1 counts that element's sites, in the structure's order.", "The formation energy is relative to fcc Au and α-Ga.", "Our list of phases has no other structure of this formula, so none was compared."], "structure": {"cell": {"a": 9.088, "b": 9.112, "c": 6.812, "beta": 129.34}, "sites": [["Au", "4g", 0, 0.2485, 0], ["Ga", "4f", 0.25, 0.25, 0.5], ["Ga", "4i", 0.2295, 0, 0.2463], ["Ga", "4i", 0.4972, 0, 0.7752], ["Ga", "8j", 0.1333, 0.1418, 0.7657]], "relaxed_in": "r²SCAN", "before_relaxation": {"source": "a calculated one from the Alexandria database", "space_group": "C2/m", "cell": {"a": 9.229, "b": 9.015, "c": 6.881, "beta": 126.65}, "sites": [["Au", "4g", 0, 0.247, 0], ["Ga", "4f", 0.25, 0.25, 0.5], ["Ga", "4i", 0.2262, 0, 0.2473], ["Ga", "4i", 0.4979, 0, 0.7699], ["Ga", "8j", 0.1344, 0.1455, 0.7632]]}}, "values": {"formation_energy_eV_per_atom": 0.0, "energy_above_hull_meV_per_atom": 113, "cohesive_energy_eV_per_atom": 2.94, "band_gap_eV": 0.0, "states_at_fermi_level_per_eV_per_atom": 0.3, "unenhanced_sommerfeld_coefficient_mJ_per_K2_per_mol_of_atoms": 0.72, "density_g_per_cm3": 8.31, "volume_Å3_per_atom": 18.18, "magnetic_order": "none", "formation_energy_with_spin_orbit_eV_per_atom": -0.01, "band_gap_with_spin_orbit_eV": 0.0, "states_at_fermi_level_with_spin_orbit_per_eV_per_atom": 0.31, "dimensions_of_bonding": 3, "is_polar": false, "nearest_neighbours_Å": {"Ga–Ga": 2.58, "Au–Ga": 2.64}, "neighbours": {"Au": "10 Ga at 2.64 to 2.81 Å", "Ga1": "2 Au at 2.64 Å and 8 Ga (4 at 2.79 and 4 at 2.90 Å)", "Ga2": "7 Ga at 2.58 to 3.30 Å and 2 Au at 2.80 Å", "Ga3": "7 Ga at 2.58 to 3.07 Å and 2 Au at 2.75 Å", "Ga4": "7 Ga at 2.58 to 3.16 Å and 2 Au at 2.72 and 2.81 Å"}, "lowest_mixture_of_other_formulas": [{"formula": "AuGa2", "space_group": "Fm-3m", "share_of_atoms": 0.5, "formation_energy_eV_per_atom": -0.225, "structure_is_from": "the Materials Project"}, {"formula": "Ga", "share_of_atoms": 0.5}], "energy_above_that_mixture_meV_per_atom": 113}, "notes_on_the_results": {"notes": ["DFT reaches this structure both by itself and after a learned potential has taken the relaxation's first steps. No distortion of lower symmetry was looked for, except any that an order of spins or orbitals brings, so the crystal may be unstable against one.", "No moments survive from a start with parallel spins."]}, "run_times": {"relaxation_and_ground_state": ["The learned potential PET-MAD, first guess at the structure, which DFT may not use (12 atoms): 13 s on 4 vCPUs (AMD EPYC).", "Our DFT code, r²SCAN single point, 3 runs (12 atoms): from 14 s (48 k-points, spin-polarised) to 14 s (150 k-points, light settings) on 4 vCPUs (Intel Xeon), summing to 42 s.", "Our DFT code, r²SCAN single point, 2 runs (12 atoms): 7 s (150 k-points, spin-polarised, light settings) and 19 s (392 k-points) on 16 vCPUs.", "Our DFT code, r²SCAN relaxation, 3 runs (12 atoms): from 12 s (60 k-points, 6 steps) to 41 s (392 k-points, 7 steps) on 16 vCPUs (Intel Xeon), summing to 82 s.", "Our DFT code, r²SCAN single point with band energies (12 atoms, 6×6×6 k-mesh, bands at 282 k-points): 26 s on 16 vCPUs (Intel Xeon).", "Our DFT code, r²SCAN single point with density of states (12 atoms, 100 k-points, 800-point k-mesh for the density of states): 12 s on 16 vCPUs (AMD EPYC).", "Our DFT code, r²SCAN+SOC single point with density of states (12 atoms, 100 k-points, 800-point k-mesh for the density of states): 43 s on 16 vCPUs (AMD EPYC).", "Together these used 54 vCPU-minutes."]}}